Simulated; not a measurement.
{"formula": "SrCaS2", "space_group": "P4/nmm", "property": "orbital make-up of the electronic states", "method": {"name": "r²SCAN+rVV10, with Löwdin's projections of the states", "program": "our DFT code", "known_error": "In our tests on 61 crystals, our DFT code and VASP agreed within 0.05 eV on a centre and 1 point on a share nine times in ten, but another choice of orbitals often changes a share by 10 to 60% of itself, and typically moves a centre by 0.1 eV, or by 0.3 for an early metal's d and 0.7 for a metal's p."}, "notes": ["Our DFT code projects the states on free atoms' orbitals, made orthogonal by Löwdin's method, and our own script averages over energy, so counts and shares are approximate.", "A shell's centre is the mean energy of the middle 80% of its filled states, over all its element's atoms, and its marks are the means around their 10% and 90% points. Its count includes its share of the bonds, so a formally empty shell has one too.", "Energies are from the valence-band top, and states are counted down to −17 eV. A shell may have gaps between its marks, so its centre is a mean and needn't be a level. Weight in a distant band can pull a mark far out, and the centre too.", "The shares of the highest filled and the lowest empty state are means over any states that are degenerate with them. Those within 0.3 eV can differ, since a flatter band nearby can outweigh that state.", "The rest of the states lies in shells that aren't named, such as most elements' outer s, or in no orbital, as between the atoms. Most metals' empty p shells aren't projected on, so their neighbours' counts and shares take in part of that weight.", "The empty d shells of Sr and Ca are projected on for the shares, and not for the counts.", "The d shells of Sr and Ca are wide enough to take in part of the neighbours' states, so their weight in the filled states can be too high.", "The remaining notes are on the crystal's structure and ground state.", "The gap in r²SCAN+rVV10 is typically 20 to 30% too narrow, by our tests."], "caution": "The crystal's structure or ground state is in some doubt; see the notes after the results.", "structure": {"origin_choice": 2, "cell": {"a": 4.149, "c": 11.676}, "sites": [["Sr", "2c", 0.25, 0.25, 0.1288], ["Ca", "2c", 0.25, 0.25, 0.6211], ["S", "2c", 0.25, 0.25, 0.3813], ["S", "2c", 0.25, 0.25, 0.8683]], "relaxed_in": "r²SCAN+rVV10", "starting_structure": "a calculated one from the Open Quantum Materials Database"}, "values": {"filled_shells": {"S 3p": {"electrons_per_atom": 5.5, "centre_eV": -1.25, "lower_mark_eV": -2.2, "upper_mark_eV": -0.6}}, "shares_within_0.3_eV_of_the_valence_band_top_percent": {"S 3p": 94, "Sr 4d": 3, "Ca 3d": 2, "the rest": 2}, "shares_within_0.3_eV_of_the_conduction_band_bottom_percent": {"Sr 4d": 57, "Ca 3d": 37, "S 3p": 2, "the rest": 4}, "shares_of_the_highest_filled_state_percent": {"S 3p": 99, "the rest": 1}, "shares_of_the_lowest_empty_state_percent": {"Sr 4d": 62, "Ca 3d": 34, "the rest": 4}}, "ground_state": {"method": "r²SCAN+rVV10", "program": "our DFT code", "energy_above_hull_meV_per_atom": 23, "magnetic_order": "none"}, "notes_on_the_results": {"notes": ["The remaining notes are on the crystal's structure and ground state.", "Another structure of this formula, one from Alexandria in space group R-3m, lies 10 meV per atom below the crystal."]}, "run_times": {"this_property": ["Our DFT code, r²SCAN+rVV10 single point with density of states, 2 runs (8 atoms, 108 k-points, 980-point k-mesh for the density of states): 9 to 13 s each on 16 vCPUs (AMD EPYC).", "Of these, the runs added for the analysis of the shells (methods run: r²SCAN+rVV10) used 2.4 vCPU-minutes.", "Of these, the runs added for the analysis of the band edges (methods run: r²SCAN+rVV10) used 3.5 vCPU-minutes.", "A calculation may also rest on runs that weren't added for it."]}}